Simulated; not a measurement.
{"formula": "TiPt", "space_group": "Pmma", "property": "shifts of the vibrations at Γ with pressure", "method": {"name": "harmonic modes at Γ, from force constants by displacements in r²SCAN, in cells with 2% less and more volume, with the shape and atoms relaxed, in the same magnetic order", "program": "The DFT code, with our own scripts for the modes and their slopes", "known_error": "In our only test on a metal, Sb, the slope was nearly twice the measured one, while in 14 insulators without moments, half of 62 measured slopes, all under 10 cm⁻¹ per GPa, were met within 0.4."}, "notes": ["A Grüneisen parameter is −d ln ν/d ln V, and a slope is that times the frequency over the bulk modulus, both at zero pressure and 0 K.", "In our tests, two codes' Grüneisen parameters differed by up to 0.15 for lines above 170 cm⁻¹, and mostly by up to 0.4 for those from 90 to 150, and none under 90 was compared. For a line near 90 cm⁻¹ that pressure softens fast, they were −5.9 and −4.4.", "The k-points can move a metal's low modes far: in our tests a denser mesh raised one by half in one metal, and made a large imaginary one real in another.", "Wavevectors q are in the reciprocal axes of the conventional cell.", "The values leave out spin–orbit coupling.", "The remaining notes are on the crystal's structure and ground state.", "A real form can lie above another if it is made at high pressure or temperature. DFT can also misrank two forms, as r²SCAN puts rutile above anatase, and hcp Co above bcc."], "caution": "Some of these results are doubtful; see the notes after them.", "values": {"highest_mode_slope_cm-1_per_GPa": 2.9, "highest_mode_gruneisen_parameter": 2.29, "least_gruneisen_parameter_of_modes_from_50_cm-1": 1.3, "modes": [{"frequency_cm-1": 67, "symmetry": "B3g", "allowed_in": "Raman", "gruneisen_parameter": 2.5, "slope_cm-1_per_GPa": 0.8, "kinetic_energy_and_motion": "Pt 75%, Ti 25%"}, {"frequency_cm-1": 88, "symmetry": "B2g", "allowed_in": "Raman", "gruneisen_parameter": 1.9, "slope_cm-1_per_GPa": 0.8, "kinetic_energy_and_motion": "Pt 87%"}, {"frequency_cm-1": 95, "symmetry": "B3g", "allowed_in": "Raman", "gruneisen_parameter": 2.6, "slope_cm-1_per_GPa": 1.2, "kinetic_energy_and_motion": "Ti 75%, Pt 25%"}, {"frequency_cm-1": 122, "symmetry": "Ag", "allowed_in": "Raman", "gruneisen_parameter": 1.3, "slope_cm-1_per_GPa": 0.8, "kinetic_energy_and_motion": "Pt 96%"}, {"frequency_cm-1": 158, "symmetry": "B2u", "allowed_in": "infrared", "gruneisen_parameter": 2.8, "slope_cm-1_per_GPa": 2.1, "kinetic_energy_and_motion": "Ti 80%, Pt 20%"}, {"frequency_cm-1": 171, "symmetry": "B1u", "allowed_in": "infrared", "gruneisen_parameter": 3.63, "slope_cm-1_per_GPa": 3.1, "kinetic_energy_and_motion": "Ti 80%, Pt 20%"}, {"frequency_cm-1": 186, "symmetry": "B3u", "allowed_in": "infrared", "gruneisen_parameter": 2.61, "slope_cm-1_per_GPa": 2.4, "kinetic_energy_and_motion": "Ti 80%, Pt 20%"}, {"frequency_cm-1": 233, "symmetry": "Ag", "allowed_in": "Raman", "gruneisen_parameter": 2.36, "slope_cm-1_per_GPa": 2.7, "kinetic_energy_and_motion": "Ti 96%"}, {"frequency_cm-1": 251, "symmetry": "B2g", "allowed_in": "Raman", "gruneisen_parameter": 2.29, "slope_cm-1_per_GPa": 2.9, "kinetic_energy_and_motion": "Ti 87%"}], "bulk_modulus_GPa": 202, "percent_change_of_axes_for_1_percent_of_volume": {"a": 0.31, "b": 0.33, "c": 0.36}}, "structure": {"cell": {"a": 4.594, "b": 2.774, "c": 4.854}, "sites": [["Ti", "2e", 0.25, 0, 0.1992], ["Pt", "2f", 0.25, 0.5, 0.687]], "relaxed_in": "r²SCAN", "starting_structure": "a calculated one from the Materials Project"}, "ground_state": {"method": "r²SCAN", "program": "dft", "energy_above_hull_meV_per_atom": 7, "magnetic_order": "antiferromagnetic", "kind_of_order_is_decided_in_this_method": false}, "notes_on_the_results": {"notes": ["If it's really a metal, free electrons largely hide the infrared lines.", "Its harmonic spectrum, by frozen waves, has a mode of 45i cm⁻¹ at q = (0, 0, 1/2), so the crystal may distort at 0 K, and all of this is for the undistorted structure. r²SCAN can invent an imaginary mode in a magnetic metal: in our test it gave a stable ferromagnet (hcp Co) a large one, in two programs.", "The remaining notes are on the crystal's structure and ground state.", "The crystal lies 7 meV per atom above another structure of this formula, one built by analogy in space group P2_1/m.", "The magnetic order is undecided, since the lowest states are too close to rank with confidence. DFT often gives a metal weak moments that the real one lacks, so this one's may not be real."]}, "run_times": {"this_property": ["r²SCAN relaxation in a fixed cell, 6 runs (8 atoms, 728 k-points, spin-polarised): from 12 s (2 steps) to 25 s (4 steps) on 16 vCPUs (AMD EPYC), summing to 1.8 min.", "r²SCAN finite-difference Γ-point phonons with their ground state, 3 runs (8 atoms, 728 k-points, spin-polarised): 7.2 to 7.7 min each on 16 vCPUs (AMD EPYC), summing to 22 min.", "Together these used 6.4 vCPU-hours."]}}